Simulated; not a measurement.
{"formula": "La4Sb3As", "space_group": "Cmmm", "property": "optical response and colour of a metal", "method": {"name": "r²SCAN+rVV10", "program": "dft", "known_error": "In our tests on 21 metals, its reflectance near 633 nm missed the measured one by 4 percentage points in the median, but by 19 to 28 in copper, TiN and AuAl₂, and in an earlier test by 38 in VN."}, "notes": ["The spectrum is that of independent particles, without local fields or spin–orbit coupling. The free electrons' damping isn't calculated, but taken as 0.1 eV. The transitions between bands are smeared by 0.1 eV, and their lifetimes, which would smooth peaks and dips, are left out.", "A reflectance is a flat surface's at normal incidence, and the colour is that of its mirror reflection in daylight. They and ε are means over polarisations. The film is free-standing and has that mean ε, and the sunlight is AM1.5G. The sphere is far smaller than the wavelength, and a value for a range is a mean over photon energy. The dip is the lowest clear local minimum from 390 to 750 nm, and its place is only rough.", "r²SCAN+rVV10 misplaces the f levels of La, so the transitions from or to them are unreliable."], "caution": "Some of these results are doubtful; see the notes after them.", "values": {"unscreened_plasma_energy_of_free_electrons_eV": null, "polarisation_of_plasmon_and_onset": "none, as they are those of the mean ε", "lowest_plasmon_eV": null, "interband_onset_eV": null, "reflectance_percent": {"450 nm": 38, "550 nm": 35, "633 nm": 34, "650 nm": 34}, "permittivity_at_633_nm": {"ε1": 8.2, "ε2": 8.6}, "dip_in_reflectance": {"wavelength_nm": 600, "reflectance_percent": 34}, "interband_ε2": {"0.5 eV": 7.2, "0.75 eV": 12, "1 eV": 11, "1.25 eV": 11, "1.5 eV": 11, "2 eV": 8.4, "3 eV": 11, "5 eV": 9.3}, "colour_CIELAB": {"L*": 65, "a*": 0, "b*": -4, "C*": 4}, "sunlight_absorbed_by_an_opaque_piece_percent": 62, "daylight_through_a_10_nm_film_percent": 42, "width_of_hyperbolic_range_eV": 0.0, "absorption_of_a_small_sphere_in_water_um2_per_um3": {"400 to 700 nm": 11, "700 to 1350 nm": 4.9}, "mean_interband_ε2_from_800_to_2500_nm": 11}, "structure": {"cell": {"a": 9.124, "b": 12.891, "c": 4.552}, "sites": [["La", "4g", 0.2402, 0, 0], ["La", "4j", 0, 0.2449, 0.5], ["Sb", "2c", 0.5, 0, 0.5], ["Sb", "4e", 0.25, 0.25, 0], ["As", "2d", 0, 0, 0.5]], "relaxed_in": "r²SCAN+rVV10", "starting_structure": "a calculated one from the Alexandria database"}, "ground_state": {"method": "r²SCAN+rVV10", "program": "dft", "energy_above_hull_meV_per_atom": 20, "magnetic_order": "none"}, "notes_on_the_results": {"notes": ["In this method it is a semimetal, whose few free carriers depend on how the Fermi level is smeared. Their plasma energy comes out about 0.9 eV (0.9 along a, 1.0 along b and 0.9 along c), which is too rough to count as a value, and the plasmon gets none either.", "Up to 8 eV, the mean ε₂ of the transitions between bands has local peaks of 12 at 0.8 eV, 11 at 3.6 eV and 9.8 at 5.2 eV. It is already over 1 at 0.3 eV, the lowest energy that is looked at, so no onset is given.", "The absorption of a small sphere of it in water has no strong, clear peak between 0.5 and 5 eV, but rises to 41 μm² per μm³ by 5 eV. The sphere's plasmon needs ε₁ near −3.5 and a small ε₂.", "The remaining notes are on the crystal's structure and ground state.", "The ground state's bands, in r²SCAN+rVV10, touch or overlap only slightly, and that functional can close a real gap."]}, "run_times": {"this_property": ["r²SCAN+rVV10 single point with independent-particle optics (8 atoms, 240 k-points, 120-point k-mesh for the optics, 173 bands, k·p interpolation between the k-points): 2.1 min on 4 vCPUs (AMD EPYC)."]}}